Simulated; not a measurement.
{"material": "amorphous Al₂O₃", "defect": "interstitial Zn", "method": "These results are calculated by density functional theory, in the hybrid HSE06 unless a key names another functional. The film is modelled by 6 periodic cells, with no surface, which were chosen from 8 for a low energy and a wide gap. First the learned potential PET-MAD-S 1.6 quenched them from the melt at about 60 K/ps, with springs to keep hot anions from pairing. r²SCAN then aged each by keeping whichever of over 100 local disturbances lowered it, and r²SCAN+rVV10 relaxed it to zero stress. Plain r²SCAN then relaxed its atoms once more. Each site is a random hollow of a cell. The film only relaxes about the defect, and isn't melted or annealed with it, so an impurity that was there during growth may be bonded otherwise. The search can move the defect by a bond or more, and to another place at each charge. Our plane-wave PAW DFT code relaxed each charge at fixed volume and spin, first in r²SCAN (500 eV) from distorted starts and from the neighbouring charges' structures, and then in HSE06 (450 eV) from the best of those, at the k-point (¼, ¼, ¼), with Γ too for the band edges. Spin–orbit coupling and zero-point motion are left out. Charged cells have Kumagai and Oba's correction, and vertical levels that of Gake et al., both in our own code, with the film's dielectric constants from perturbation theory in r²SCAN, at Γ in one to three of its cells.", "known_error": "In our tests, mostly on vacancies, H and main-group guests in oxides and nitrides, a site's thermodynamic level in HSE06 moved by 0.05 eV in VASP at the same structures (root mean square), by 0.2 in a cell four times as large, and by 0.2 with 60% more starts, which moved a mean of six sites by 0.1. Most hardly moved, and a few by 1 eV or more. Those starts moved HSE06's vertical levels by 0.4 eV, and formation energies in both HSE06 and r²SCAN by 0.2, apart from two sites in Si₃N₄. Where we compared them, HSE06's gaps of such cells lay from about 1.5 eV under measured ones (SiO₂ and AlN) to about 1 over (Nb₂O₅), so whether a level near an edge is in a real film's gap isn't settled.", "check_against_measurements": "In HSE06, eleven vertical levels in amorphous oxides were 0.9 eV from measured absorption, photoemission and detrapping energies (root mean square), which misses our bar of 0.6, though an absorption also has the attraction that these leave out. The error in a change was 1.2 eV, against 2.1 for predicting none. HSE06's thermodynamic levels in two silicate glasses failed against redox potentials in melts: under 80% of pairs were in order, and changes were worse than predicting none. A melt compensates each charge and these cells don't, and the errors follow the defect's charge, by about 1 eV for each unit.", "definitions": "A level is the Fermi level at which two relaxed charges are equal in energy, whatever barrier lies between them. A vertical level keeps the atoms of its first charge, and has no attraction between electron and hole. Each method's edges are its own highest filled and lowest empty levels of the same cell with nothing added. They can be tail states, and they and the film's own traps can lie on the miscoordinated atoms that a fast quench leaves. U is the level at which a charge gains an electron less that at which it loses one. It is given only at sites where every carrier is on or beside the defect, and the spin on the Zn changes in both steps with no bond between anions made or broken, so its mean needn't be the difference of the mean levels. A carrier counts as spread if under about half of it lies in a sphere of 15 atoms' volume. So small a cell can't hold a shallow, hydrogen-like state. A state with no unpaired electron is spin-restricted. Each method has its own state of each charge, which is the lowest that it found, except that one with a spread carrier has to be 0.7 eV lower to count, and one with a carrier trapped elsewhere 0.5 eV. Charges that weren't tried can be lower, as the film itself can trap further carriers. A bond is any contact within 0.45 Å of the covalent radii's sum that no third atom bridges at over 80°. Formation energies have the Fermi level at the method's own valence edge, and exchange atoms with hcp Zn. They leave out what the glass itself gained, where undoing the defect shows a gain. If the Zn held all the change, its formal valence would be the charge. An atom's spin or share is that in its Voronoi cell.", "charges_tried": ["+2", "+1", "0"], "site": "5 of 6", "place_angstrom": [4.88, 3.33, 1.17], "the_host_cells_atoms_by_number_of_bonds_in_r2scan": {"Al": {"4": 24, "5": 18, "6": 2}, "O": {"2": 4, "3": 58, "4": 4}}, "structure_before_relaxing_made_from_the_r2scan_host": {"lattice_angstrom": [[10.76, 0.053, -0.124], [0.053, 10.451, 0.085], [-0.123, 0.085, 10.452]], "positions_angstrom": {"Al1": [5.57, 2.21, 2.63], "Al2": [6.56, 7.58, 10.44], "Al3": [8.26, 2.24, 7.97], "Al4": [1.29, 0.27, 4.81], "Al5": [3.82, 8.8, 1.04], "Al6": [1.55, 2.89, 6.32], "Al7": [9.18, 9.46, 0.87], "Al8": [4.74, 8.93, 8.48], "Al9": [1.46, 7.59, 5.53], "Al10": [5.71, 5.03, 8.74], "Al11": [4.79, 2.95, 6.31], "Al12": [0.52, 2.79, 3.82], "Al13": [7.01, 4.79, 1.19], "Al14": [9.42, 7.19, 7.05], "Al15": [5.37, 8.27, 4.06], "Al16": [2.75, 3.85, 2.06], "Al17": [10.48, 10.25, 8.64], "Al18": [10.44, 5.08, 5.86], "Al19": [2.83, 6.94, 2.74], "Al20": [4.54, 10.47, 5.92], "Al21": [7.46, 10.22, 8.78], "Al22": [10.41, 4.63, 1.31], "Al23": [8.62, 9.51, 6.16], "Al24": [3.4, 6.16, 10.21], "Al25": [3.14, 4.82, 4.74], "Al26": [3.12, 3.59, 9.37], "Al27": [5.78, 2.25, 10.0], "Al28": [2.93, 1.21, 8.31], "Al29": [8.92, 5.18, 9.27], "Al30": [6.13, 7.31, 6.44], "Al31": [8.54, 0.95, 3.16], "Al32": [6.01, 5.14, 3.85], "Al33": [3.06, 6.56, 7.48], "Al34": [6.32, 10.14, 1.97], "Al35": [1.05, 0.19, 1.58], "Al36": [1.97, 8.87, 8.66], "Al37": [7.49, 4.44, 6.65], "Al38": [0.41, 7.01, 9.93], "Al39": [7.26, 1.35, 5.45], "Al40": [3.32, 0.72, 3.01], "Al41": [8.61, 3.69, 3.66], "Al42": [7.81, 7.52, 2.64], "Al43": [0.09, 2.44, 9.64], "Al44": [0.0, 8.19, 3.4], "O45": [5.49, 1.46, 5.67], "O46": [1.37, 1.04, 3.14], "O47": [6.76, 8.82, 3.2], "O48": [6.01, 1.39, 1.1], "O49": [0.59, 1.65, 5.54], "O50": [2.71, 6.13, 5.79], "O51": [1.42, 7.17, 3.69], "O52": [3.29, 5.27, 3.04], "O53": [8.05, 2.66, 6.27], "O54": [7.42, 4.56, 4.71], "O55": [8.45, 0.11, 4.7], "O56": [7.04, 1.45, 9.08], "O57": [8.14, 3.91, 8.41], "O58": [0.55, 8.76, 9.71], "O59": [2.18, 8.19, 7.05], "O60": [5.66, 6.67, 4.78], "O61": [8.12, 8.06, 0.96], "O62": [2.06, 6.72, 9.09], "O63": [5.58, 8.93, 0.88], "O64": [3.78, 5.03, 8.49], "O65": [10.69, 9.37, 1.88], "O66": [9.83, 6.63, 8.74], "O67": [9.94, 9.14, 7.24], "O68": [5.09, 0.41, 3.1], "O69": [5.96, 3.98, 10.24], "O70": [1.73, 2.61, 9.02], "O71": [7.2, 2.04, 3.66], "O72": [0.63, 9.15, 4.82], "O73": [3.06, 0.19, 4.79], "O74": [4.6, 7.49, 7.51], "O75": [3.69, 2.42, 2.53], "O76": [8.96, 9.92, 9.63], "O77": [0.31, 1.04, 0.32], "O78": [3.44, 9.02, 9.66], "O79": [9.87, 1.58, 8.32], "O80": [6.56, 5.89, 7.41], "O81": [1.49, 0.12, 8.21], "O82": [6.68, 6.2, 2.35], "O83": [2.82, 10.17, 1.64], "O84": [3.09, 4.43, 0.42], "O85": [3.17, 2.38, 6.88], "O86": [5.46, 9.03, 5.64], "O87": [3.96, 8.22, 3.06], "O88": [7.87, 7.94, 6.38], "O89": [8.11, 0.08, 1.75], "O90": [8.69, 4.37, 1.95], "O91": [10.12, 4.03, 10.1], "O92": [0.2, 6.18, 1.0], "O93": [7.58, 5.92, 10.23], "O94": [5.14, 6.53, 10.01], "O95": [4.21, 10.43, 7.67], "O96": [2.98, 7.2, 1.03], "O97": [8.94, 5.47, 6.64], "O98": [10.19, 4.22, 4.36], "O99": [4.72, 4.14, 5.0], "O100": [0.75, 4.2, 7.04], "O101": [7.59, 0.22, 7.0], "O102": [0.03, 6.78, 6.06], "O103": [9.26, 7.51, 3.5], "O104": [5.93, 3.94, 2.46], "O105": [5.82, 3.59, 7.51], "O106": [4.11, 2.1, 9.4], "O107": [0.99, 3.67, 2.22], "O108": [6.44, 8.82, 8.99], "O109": [2.01, 3.51, 4.68], "O110": [9.7, 2.19, 3.15], "Zn111": [4.88, 3.33, 1.17]}}, "gap_in_hse06_ev": 5.31, "gap_in_r2scan_ev": 4.22, "levels": [{"charges": "+2/+1", "above_valence_edge_in_hse06_ev": 3.91, "below_conduction_edge_in_hse06_ev": 1.4, "above_valence_edge_in_r2scan_ev": 2.97}, {"charges": "+1/0", "above_valence_edge_in_hse06_ev": 3.21, "below_conduction_edge_in_hse06_ev": 2.1, "above_valence_edge_in_r2scan_ev": 2.38}, {"charges": "+2/0", "above_valence_edge_in_hse06_ev": 3.56, "below_conduction_edge_in_hse06_ev": 1.75, "above_valence_edge_in_r2scan_ev": 2.67}], "vertical_levels": [{"from_charge": "+1", "to_charge": "+2", "above_valence_edge_in_hse06_ev": 2.1, "below_conduction_edge_in_hse06_ev": 3.21}, {"from_charge": "+1", "to_charge": "0", "above_valence_edge_in_hse06_ev": 5.06, "below_conduction_edge_in_hse06_ev": 0.25}, {"from_charge": "0", "to_charge": "+1", "above_valence_edge_in_hse06_ev": 1.07, "below_conduction_edge_in_hse06_ev": 4.24}], "u_by_charge_in_hse06_ev": {"+1": -0.7}, "states_in_hse06": [{"charge": "+2", "unpaired_electrons": 0, "lowest_of_the_charges_tried_at_fermi_levels": "below 3.56 eV", "formation_energy_in_r2scan_ev": -1.85, "correction_included_in_hse06_ev": 1.19, "bonds_of_the_added_Zn": "O at 1.87, O at 1.95, O at 1.98, O at 2.07 Å", "other_minima": [{"uncorrected_energy_over_this_in_hse06_ev": 0.07, "unpaired_electrons": 0}], "unpaired_electrons_tried_in_either_method": [0], "starts": {"HSE06": 2, "r²SCAN": 8}, "largest_force_ev_per_angstrom": 0.035, "relaxed_positions_of_atoms_that_moved_over_0.15_angstrom": {"Al26": [3.01, 3.64, 9.24], "Al27": [5.81, 2.42, 9.66], "Al37": [7.66, 4.49, 6.54], "Al40": [3.3, 0.73, 3.19], "O48": [5.85, 1.42, 0.93], "O75": [3.64, 2.38, 2.37], "O80": [6.44, 5.65, 7.25], "O99": [4.8, 4.12, 5.15], "O100": [0.92, 4.32, 6.99], "O105": [5.56, 3.3, 7.98], "O106": [3.96, 2.05, 9.48], "Zn111": [3.9, 1.17, 0.71]}}, {"charge": "+1", "unpaired_electrons": 1, "carriers": "on or beside the defect", "formation_energy_in_r2scan_ev": 1.12, "correction_included_in_hse06_ev": 0.38, "bonds_of_the_added_Zn": "O at 1.97, O at 2.05, O at 2.23, O at 2.24 Å", "atoms_with_most_spin": [{"atom": "Zn111", "spin": 0.4}, {"atom": "O83", "spin": 0.11, "from_the_added_atom_angstrom": 2.2, "bonds": "Al at 1.81, Al at 1.84, Al at 1.89, Zn at 2.23 Å"}, {"atom": "O106", "spin": 0.1, "from_the_added_atom_angstrom": 2.0, "bonds": "Al at 1.80, Al at 1.81, Al at 1.91, Zn at 1.97 Å"}], "unpaired_electrons_tried_in_either_method": [1], "starts": {"HSE06": 2, "r²SCAN": 20}, "largest_force_ev_per_angstrom": 0.028, "relaxed_positions_of_atoms_that_moved_over_0.15_angstrom": {"Al11": [4.82, 2.91, 6.46], "Al26": [2.98, 3.69, 9.25], "Al27": [5.85, 2.45, 9.67], "Al37": [7.65, 4.48, 6.57], "Al41": [8.75, 3.79, 3.64], "O48": [5.83, 1.42, 0.9], "O75": [3.65, 2.36, 2.38], "O80": [6.5, 5.7, 7.29], "O83": [2.76, 10.04, 1.8], "O99": [4.79, 4.12, 5.15], "O100": [0.9, 4.27, 7.02], "O105": [5.7, 3.36, 7.88], "O106": [4.07, 2.27, 9.38], "Zn111": [3.84, 1.11, 0.54]}}, {"charge": "0", "unpaired_electrons": 0, "carriers": "on or beside the defect", "lowest_of_the_charges_tried_at_fermi_levels": "above 3.56 eV", "formation_energy_in_r2scan_ev": 3.5, "bonds_of_the_added_Zn": "O at 1.98, O at 2.04, Al at 2.43, Al at 2.82 Å", "other_minima": [{"uncorrected_energy_over_this_in_hse06_ev": 0.23, "unpaired_electrons": 0}], "unpaired_electrons_tried_in_either_method": [0, 2], "starts": {"HSE06": 2, "r²SCAN": 30}, "largest_force_ev_per_angstrom": 0.022, "relaxed_positions_of_atoms_that_moved_over_0.15_angstrom": {"Al2": [7.76, 7.24, 9.85], "Al3": [8.28, 2.1, 7.86], "Al5": [3.65, 8.77, 1.04], "Al8": [5.18, 8.22, 9.26], "Al13": [7.24, 4.64, 1.17], "Al16": [2.62, 3.84, 2.16], "Al19": [2.67, 6.97, 2.76], "Al20": [4.43, 10.37, 6.1], "Al22": [10.34, 4.59, 1.17], "Al24": [2.91, 6.25, 10.52], "Al28": [2.94, 1.36, 8.29], "Al29": [9.14, 4.98, 8.95], "Al33": [3.08, 6.58, 7.64], "Al34": [6.22, 10.19, 1.79], "Al36": [2.31, 9.19, 8.47], "Al38": [0.39, 7.16, 9.94], "Al42": [7.83, 7.58, 2.49], "O45": [5.43, 1.36, 5.77], "O47": [6.61, 8.76, 2.92], "O51": [1.34, 7.18, 3.82], "O55": [8.24, 0.03, 4.63], "O57": [8.1, 3.74, 8.38], "O58": [0.73, 8.82, 9.49], "O61": [8.37, 8.04, 0.86], "O62": [1.83, 6.42, 9.1], "O63": [5.38, 9.16, 0.6], "O64": [3.88, 5.11, 8.62], "O66": [9.48, 6.95, 8.87], "O74": [4.69, 7.47, 7.65], "O78": [3.45, 8.55, 9.66], "O81": [1.46, 0.3, 8.16], "O82": [6.82, 6.15, 2.23], "O84": [2.87, 4.41, 0.51], "O90": [8.76, 4.18, 2.04], "O91": [10.26, 3.97, 9.95], "O93": [8.14, 5.55, 10.34], "O94": [6.0, 6.65, 9.78], "O95": [3.89, 10.36, 7.77], "O96": [2.29, 7.46, 1.13], "O97": [9.06, 5.4, 7.0], "O103": [9.18, 7.67, 3.51], "O108": [6.88, 8.68, 8.9], "O110": [9.66, 2.09, 3.3], "Zn111": [5.2, 6.42, 1.14]}}]}